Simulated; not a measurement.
{"formula": "KRhBr4", "space_group": "C2/c", "property": "effective masses", "method": {"name": "r²SCAN+rVV10 without spin–orbit coupling or phonons, as the bare bands' conductivity masses, averaged over each edge's carriers at 300 K", "program": "The DFT code and BoltzTraP2 26.3.1"}, "notes": ["A carrier's mass is the harmonic mean over directions.", "The distance to the next band is the least at one k-point, among the states within 0.1 eV of the edge.", "Coordinates of k are in the reciprocal axes of the conventional cell.", "The remaining notes are on the crystal's structure and ground state.", "In our tests on compounds of Rh, Ir, Pd, Pt or Au with oxygen or a halogen, the gap in r²SCAN+rVV10 was typically 30 to 50% narrower than HSE06's, which may itself be too wide."], "caution": "Some of these results are doubtful; see the notes after them.", "values": {"electron_mass_mₑ": 3.3, "electron_masses_by_direction_mₑ": {"at 5° from a": 1.4, "at 5° from the normal to the ab plane": 10, "along b": 12}, "electron_density_of_states_mass_mₑ": 7.3, "effective_density_of_conduction_states_at_300_K_per_cm3": 5e+20, "conduction_bottom_at": "zone-boundary point k = (0.5, 0.5, −0.5)", "distance_to_the_next_conduction_band_eV": 0.01, "hole_mass_mₑ": 7.0, "hole_masses_by_direction_mₑ": {"at 7° from the normal to the ab plane": 3.5, "at 7° from a": 12, "along b": 17}, "hole_density_of_states_mass_mₑ": 13, "effective_density_of_valence_states_at_300_K_per_cm3": 1.2e+21, "valence_top_at": "zone-boundary point k = (0, 1, 0)", "distance_to_the_next_valence_band_eV": 0.0}, "structure": {"cell": {"a": 7.268, "b": 17.49, "c": 6.201, "beta": 109.32}, "sites": [["K", "4e", 0, 0.1903, 0.25], ["Rh", "4e", 0, 0.4449, 0.25], ["Br", "8f", 0.2035, 0.4534, 0.6574], ["Br", "8f", 0.2211, 0.3442, 0.1904]], "relaxed_in": "r²SCAN+rVV10", "starting_structure": "a calculated one from the Alexandria database"}, "ground_state": {"method": "r²SCAN+rVV10", "program": "dft", "energy_above_hull_meV_per_atom": 59, "magnetic_order": "none"}, "notes_on_the_results": {"notes": ["HSE06 puts the valence top at Γ, so the holes' masses may differ from these."], "on_the_method": {"known_error": "We have no test on bands as narrow as its electrons' and holes', whose masses depend strongly on the functional, and whose real carriers often hop as small polarons."}}, "run_times": {"this_property": ["r²SCAN+rVV10 single point with band energies, 5 runs (12 atoms, 24 k-points): from 12 s (bands at 54 k-points) to 31 s (bands at 320 k-points) on 16 vCPUs (Intel Xeon), summing to 1.7 min.", "BoltzTraP2, band interpolation and Boltzmann transport (12 atoms, 10 bands, 566 irreducible k-points): 11 s on 4 vCPUs (AMD EPYC).", "Together these used 28 vCPU-minutes."]}}